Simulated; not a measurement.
{"fragment": "H", "formula": "H", "covered_by": "C6H6*, 4 in the cell, or 2.3 a nm²", "abbreviations": {"C6H6": "benzene, C6H6"}, "face": "Mo(110)", "about": "Part of a network of reactions for the thermal atomic layer deposition of Mo on itself. The slab was cut from the crystal at rev-vdW-DF2's lattice (a = 3.149 Å), and is 6.7 Å thick, with its lowest 50% of atoms held. In rev-vdW-DF2's tests of this slab with Cl, CO and an adatom, a finer k-mesh than the energies' moved an energy of adsorption by up to 0.03 eV (1.5%), a wider cell (where the site was the same) by 0.02 eV (0.8%), and more held layers by 0.02 eV (0.9%), where the percentages are of those energies' mean size. ", "method": "Plane-wave PAW DFT in our DFT code. rev-vdW-DF2 made the structures and vibrations, from starts that learned potentials proposed, and r²SCAN+rVV10, optB88-vdW and RPBE are single points on those structures. optB88-vdW is close kin to rev-vdW-DF2, so their agreement shows little. RPBE has no dispersion, so it binds large fragments too weakly, to the slab and to each other. A star marks what is adsorbed. Energies are electronic, with no zero-point energy unless they say so. PET-MAD ran with D3 dispersion. The slab is Mo100, with its lowest 50 atoms held, in a cell of 1.75 nm² by 22.5 Å, with a dipole correction. Its k-mesh is 2×2 shifted for structures and 3×3 for energies, which are extrapolated from a Gaussian smearing of 0.2 eV. Each energy had a search for lower electronic states. rev-vdW-DF2's also tested for a magnet, and the other methods have spin only where it found one. In a bond or a structure the slab's atoms are marked (s) and the layer's (l), and z is from the slab's highest atom under the layer alone. Atoms count as bonded within 1.22 times the sum of their covalent radii plus 0.1 Å, and hollows of different stacking aren't told apart. Wavenumbers are with the slab held still, so by the reduced mass the stretch of a bond to one of its atoms is too low, by up to about half where that atom is much the lighter. The layer is held still too, so the stretch of a heavy atom's bond to one of its light atoms can be several times too low. The layer's copies are spectators, and whatever the equation names is added to them. Every structure has that same count, which stay whole on the slab but are arranged anew, and its energy is taken against the layer alone, as its own search arranged it, which needn't be the lowest way. What is added can squeeze the spectators into the rest of a small cell, which can cost more than on a wide face at this coverage. Only a metal atom that is added, bare or in a complex, may bond to spectators, and not if one of its ligands is their like. Any other bond to one counts as another species, and so as another step. Whether such a layer would form, or last at a process's temperature, isn't tested here.", "the_layer_alone_in_rev-vdW-DF2": {"copies_by_their_bonds": {"C to 1 Mo (×3); C to 2 Mo (×2); C to 3 Mo": 2, "C to 1 Mo (×4); C to 2 Mo (×2)": 2}}, "known_errors": ["Against 9 binding energies of H, O and small molecules on Ru, Rh and Ir, derived from measurements, the mean absolute error was 0.33 eV (29% of the mean size) in rev-vdW-DF2, 0.49 (43%) in r²SCAN+rVV10, 0.33 (29%) in optB88-vdW and 0.29 (25%) in RPBE. In rev-vdW-DF2, all of them were too strong. RPBE's error is mostly that of NH₃ and two alkanes, which it binds too weakly or not at all. In rev-vdW-DF2, 7 differences between them of over 0.2 eV (0.61 on average) were 25% off, and 100% had the right sign. So rev-vdW-DF2 missed our pass mark (0.2 eV and 25%, with differences under 50% off and 85% right in sign). Trends between faces are barely tested. No measured case had a halogen, a precursor or a large ligand, or was on Mo or a compound.", "That check is of clean faces. Among spectators only two values were checked, water's binding among O on Ru and CO's barrier to burning among O on Rh (with 0.44 of a layer, against the measured 0.5), and the mean absolute error was 0.18 eV (20% of the mean size) in rev-vdW-DF2, 0.33 (37%) in r²SCAN+rVV10, 0.18 (21%) in optB88-vdW and 0.27 (30%) in RPBE. These are too few for a pass.", "A lower arrangement may exist. A fragment that is no step's reactant has seldom had such a start.", "Of 161 random states and tops on covered faces, a search twice as long from another seed found one lower by over 0.1 eV for 29 (18%), by 1.12 eV at most, and only a higher one for 25. It found one for 1 of the 2 that had none.", "In 14 random cases with no spin in the narrower cells, VASP's r²SCAN+rVV10 gave the saddles' heights over their two ends within 0.008 eV of this program's on average (1.0% of their mean size), and 0.04 eV at worst."], "search": "The learned potential PET-MAD relaxed 56 starts, and then 32 changes to the lowest. Another learned potential relaxed the lowest again. DFT relaxed 4 of the proposed structures.", "reaction": "0.5 H2(g) → H*", "its_energy_eV": {"covered": {"rev-vdW-DF2": -0.68, "r²SCAN+rVV10": -0.77, "optB88-vdW": -0.65, "RPBE": -0.51, "range": "0.26 eV, 40% of their mean size (0.12 eV without RPBE)", "signs": "agree"}, "clean": {"rev-vdW-DF2": -0.7, "r²SCAN+rVV10": -0.81, "optB88-vdW": -0.67, "RPBE": -0.58}}, "rise_from_the_clean_face_eV": {"rev-vdW-DF2": 0.02, "r²SCAN+rVV10": 0.04, "optB88-vdW": 0.02, "RPBE": 0.07, "range": "0.05 eV, of values near zero (0.02 eV without RPBE)", "signs": "too near zero to tell"}, "in_rev-vdW-DF2": {"bonded": "H to 3 Mo", "bonded_on_the_clean_face": "H to 3 Mo", "bonds_to_the_slab_Å": {"H1–Mo(s)": [1.93, 2.07, 2.09]}, "bader_charge_e": -0.47, "work_function_eV": {"the_layer_alone": 3.6, "with_it": 3.61}, "wavenumbers_cm-1": "623 734 1197", "to_the_nearest_spectators_Å": ["H1–H(l) 2.72", "H1–H(l) 2.81", "H1–H(l) 2.94"], "structure_Å": "H1 0.00 0.00 1.01; Mo(s) 1.50 0.84 -0.15; Mo(s) -0.30 -1.70 -0.16; Mo(s) -1.25 0.89 -0.16; H(l) 1.76 -1.27 2.66; H(l) 1.61 1.82 2.42; H(l) -1.20 -2.26 2.45"}, "notes": ["Some of the clean face's values are from a cell of another width."], "run_times": ["a search for a fragment's layers with the learned potential PET-MAD (172 atoms): 2,164 s on 16 vCPUs (Intel Xeon).", "anneals by molecular dynamics, and relaxations with a learned potential, and not DFT (148 atoms): 119 s on one shared H100.", "relaxations with a learned potential, and not DFT, 2 runs (148 to 149 atoms): 2 to 5 s each on one shared H100.", "rev-vdW-DF2 relaxation of a slab in our DFT code, 8 runs (148 to 149 atoms): 185 to 1,094 s each on 16 vCPUs (AMD EPYC, Intel Xeon).", "rev-vdW-DF2 single point on a slab in our DFT code, with a search for lower electronic states, 4 runs (148 to 149 atoms): 94 to 625 s each on 16 vCPUs (AMD EPYC, Intel Xeon).", "a search for a fragment's poses with the learned potential PET-MAD (101 atoms): 42 s on 16 vCPUs (AMD EPYC).", "a search for a fragment's poses among spectators with the learned potential PET-MAD (149 atoms): 292 s on 16 vCPUs (Intel Xeon).", "r²SCAN+rVV10 single point on a slab in our DFT code, with a search for lower electronic states, 2 runs (148 to 149 atoms): 461 to 537 s each on 16 vCPUs (Intel Xeon).", "optB88-vdW single point on a slab in our DFT code, with a search for lower electronic states, 2 runs (148 to 149 atoms): 154 to 157 s each on 16 vCPUs (AMD EPYC).", "RPBE single point on a slab in our DFT code, with a search for lower electronic states, 2 runs (148 to 149 atoms): 93 to 102 s each on 16 vCPUs (AMD EPYC, Intel Xeon).", "rev-vdW-DF2 force constants of an adsorbate by finite differences in our DFT code (149 atoms): 205 s on 16 vCPUs (AMD EPYC)."]}